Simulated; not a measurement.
{"formula": "Y2ZnIn", "space_group": "P4/mmm", "property": "relaxed structure and formation energy", "method": {"name": "r²SCAN", "program": "dft", "known_error": "On alloys and other crystals with few anions or none in our tests, it missed measured formation enthalpies by 0.05 eV per atom and volumes by 1.5% on average. Its competing phases and elements may have used one too. Put on one zero, their energies agreed within 0.13 meV per atom in nine of ten, but about one magnetic run in fifty ended in another state."}, "notes": ["A learned potential took the relaxation's first steps, and DFT finished it. No distortion of lower symmetry was looked for, except any that an order of spins or orbitals brings, so the crystal may be unstable against one.", "The hull is built from a list of measured and predicted phases of these elements, in the same method. Most of those were relaxed by a learned potential and then loosely by DFT, which in a few left the potential's cell as it was.", "In our tests the cohesive energies of 22 transition metals missed by 0.4 eV per atom on average, and a compound carries its elements' errors in proportion.", "The states at the Fermi level are averaged over about 0.1 eV.", "The formation energy is relative to hcp Y (ferromagnetic in r²SCAN, unlike the real metal; the moments lower that metal by about 40 meV per Y atom), hcp Zn and tetragonal In."], "caution": "Some of these results are doubtful; see the notes after them.", "values": {"formation_energy_eV_per_atom": -0.515, "energy_above_hull_meV_per_atom": 25, "cohesive_energy_eV_per_atom": 3.54, "band_gap_eV": 0.0, "states_at_fermi_level_per_eV_per_atom": 0.68, "unenhanced_sommerfeld_coefficient_mJ_per_K2_per_mol_of_atoms": 1.6, "density_g_per_cm3": 6.07, "volume_Å3_per_atom": 24.5, "magnetic_order": "none", "dimensions_of_bonding": 3, "is_polar": false, "nearest_neighbours_Å": {"Y–Zn": 3.09, "Y–In": 3.25}, "neighbours": {"Y": "4 Zn at 3.09 Å, 4 In at 3.25 Å and 5 Y (1 at 3.44 and 4 at 3.64 Å)", "Zn": "8 Y at 3.09 Å [cube]", "In": "8 Y at 3.25 Å and 4 In at 3.64 Å"}, "shortest_distances_of_other_pairs_Å": {"Zn–Zn": 3.64, "Zn–In": 3.7}, "lowest_mixture_of_other_formulas": [{"formula": "Y3In2", "space_group": "I4/mcm", "share_of_atoms": 0.625, "formation_energy_eV_per_atom": -0.592, "structure_is_by_analogy": true}, {"formula": "YZn2", "space_group": "Imma", "share_of_atoms": 0.375, "formation_energy_eV_per_atom": -0.453, "structure_is_by_analogy": true}], "energy_above_that_mixture_meV_per_atom": 25}, "structure": {"cell": {"a": 3.637, "c": 7.407}, "sites": [["Y", "2g", 0, 0, 0.2322], ["Zn", "1c", 0.5, 0.5, 0], ["In", "1d", 0.5, 0.5, 0.5]], "relaxed_in": "r²SCAN", "before_relaxation": {"source": "a calculated one from the Open Quantum Materials Database", "space_group": "P4/mmm", "cell": {"a": 3.64, "c": 7.447}, "sites": [["Y", "2g", 0, 0, 0.2322], ["Zn", "1c", 0.5, 0.5, 0], ["In", "1d", 0.5, 0.5, 0.5]]}}, "notes_on_the_results": {"notes": ["Learned potentials relaxed some other structures of this formula and put them higher, and DFT didn't calculate them, so one may still be lower. The nearest is in space group Fm-3m, and is estimated to lie about 10 meV per atom higher.", "The relaxed crystal is itself among the listed phases, one from OQMD.", "No lower state came from starting with parallel or opposed spins."]}, "run_times": {"relaxation_and_ground_state": ["The learned potential PET-MAD, first guess at the structure, which DFT may not use (4 atoms): 9 s on 4 vCPUs (AMD EPYC).", "r²SCAN single point, 12 runs: from 6 s (4 atoms, 384 k-points, light settings) to 16 s (4 atoms, 384 k-points, spin-polarised, light settings) on 4 vCPUs (AMD EPYC), summing to 2.0 min.", "r²SCAN relaxation (4 atoms, 384 k-points, 5 steps): 11 s on 4 vCPUs (AMD EPYC).", "r²SCAN relaxation (4 atoms, 2,028 k-points, 5 steps): 12 s on 16 vCPUs (AMD EPYC).", "r²SCAN single point with band energies (4 atoms, 432 k-points, bands at 205 k-points): 14 s on 4 vCPUs (AMD EPYC).", "Together these used 14 vCPU-minutes."]}}